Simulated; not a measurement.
{"formula": "C10H10Cl2N2O8", "space_group": "P2_1/c", "property": "band gap", "method": {"name": "HSE06, without phonons or spin–orbit coupling, but for the values that name the coupling", "program": "dft", "known_error": ""}, "notes": ["Coordinates of k are in the reciprocal axes of the conventional cell."], "values": {"band_gap_eV": 3.88, "gap_type": "direct", "valence_top_at": "zone-boundary point k = (0.5, 0, 0)", "conduction_bottom_at": "zone-boundary point k = (0.5, 0, 0)", "least_direct_gap_eV": 3.88, "band_gap_with_spin_orbit_eV": 3.88}, "structure": {"cell": {"a": 4.845, "b": 11.34, "c": 12.154, "beta": 107.64}, "sites": [["C", "4e", 0.0203, 0.0636, 0.4916], ["C", "4e", 0.0382, 0.7332, 0.4638], ["C", "4e", 0.0769, 0.6491, 0.9454], ["C", "4e", 0.159, 0.1019, 0.4125], ["C", "4e", 0.1884, 0.2208, 0.3959], ["H", "4e", 0.1044, 0.6623, 0.4178], ["H", "4e", 0.1115, 0.1131, 0.9424], ["H", "4e", 0.1793, 0.6261, 0.8807], ["H", "4e", 0.2418, 0.0416, 0.3615], ["H", "4e", 0.2882, 0.2556, 0.3342], ["O", "4e", 0.1832, 0.009, 0.8211], ["O", "4e", 0.3154, 0.5134, 0.5779], ["O", "4e", 0.4828, 0.5711, 0.774], ["O", "4e", 0.4974, 0.6305, 0.2773], ["N", "4e", 0.0892, 0.2011, 0.9571], ["Cl", "4e", 0.4724, 0.5097, 0.3114]], "relaxed_in": "r²SCAN+rVV10", "starting_structure": "a measured one from the Crystallography Open Database"}, "ground_state": {"method": "r²SCAN+rVV10", "program": "dft", "energy_above_hull_meV_per_atom": 692, "band_gap_eV": 2.8, "magnetic_order": "none"}, "notes_on_the_results": {"notes": ["The valence bands are as high at a point near k = (0.4, 0, −0.4), to within 0.01 eV.", "Spin–orbit coupling doesn't change the gap in r²SCAN on this structure, and so is taken not to change HSE06's.", "The remaining notes are on the crystal's structure and ground state.", "Its volume ends 7% smaller than in the measured structure from which it began. The calculation leaves out thermal and zero-point expansion."]}, "run_times": {"this_property": ["HSE06 single point with band energies (64 atoms, 20 k-points, bands at 6 k-points): 24 s on 32 vCPUs (AMD EPYC).", "r²SCAN single point, 2 runs (64 atoms): 8 s (20 k-points) and 21 s (72 k-points) on 16 vCPUs (Intel Xeon).", "r²SCAN single point with band energies, 3 runs (64 atoms, 20 k-points): from 12 s (bands at 17 k-points) to 49 s (bands at 69 k-points) on 16 vCPUs (Intel Xeon), summing to 80 s.", "r²SCAN+SOC single point with band energies (64 atoms, 20 k-points, with a search for the band edges over many further k-points): 67 s on 16 vCPUs (Intel Xeon).", "Together these used 60 vCPU-minutes.", "Of these, the runs added for a study of the band edges with spin–orbit coupling (methods run: r²SCAN, r²SCAN+SOC) used 47 vCPU-minutes.", "A calculation may also rest on runs that weren't added for it."]}}